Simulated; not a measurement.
{"material": "amorphous C₆₁H₃₉ at 1.731 g/cm³", "family": "covalent amorphous films", "design": {"base": "C", "second": "H", "second_percent": 39, "third": null, "third_percent": 0, "fourth": null, "fourth_percent": 0, "packing": 68}, "nominal_atomic_percent": {"C": 61.0, "H": 39.0}, "method": "One cell of this glass, which learned potentials quenched from the melt and DFT then relaxed. One cell's values scatter about the glass's. Springs hindered gas molecules from forming while it was hot, and where there is Si they also hinder any O from bonding to C or H. The density is an input. So fast a quench leaves far more dangling bonds than a real film has, and the composition may really crystallise or unmix. VASP then calculated the cells in r²SCAN+rVV10 at one k-point, without spin. A cell counts as relaxed if no force is over 0.15 eV/Å. A learned potential proposes how the ions follow a strain or a field, and directions in which it slides are pinned. That can leave one cell's modulus a fifth too high. The moduli are Voigt's averages, an upper bound. Neighbours are counted within 0.4 Å of the sum of their covalent radii but not across four-membered rings, and their means are over the atoms other than hydrogen. The mean bond length averages each kind of bond's median, and leaves out bonds to hydrogen. The formation energy is from the elements' crystals and molecules, whose runs had their own cutoff and k-meshes, with no correction. The electrons' responses are plain r²SCAN's. The spectrum is of independent electrons on a finer mesh, with the empty bands raised by HSE06's shift. The index is at 633 nm, from ε∞ in a finite field, with that spectrum's dispersion. A defect's absorption can pull a cell's index below √ε∞.", "check_against_measurements": {"summary": "Against measurements on deposited films, at their measured densities, this method's mean error, and its root-mean-square error in a change, were: Young's modulus 15% high and 31% (9 cases, and 4 with no value); index 31% high and 76% (10 cases, and 7 with no value); dielectric constant κ 4% low and 23% (13 cases, and 1 with no value). Over amorphous materials of all sorts, they were 1% high and 2% for 50 bond lengths, and 1% high and 13% for 53 coordination numbers. The index did no better than predicting no change. No formation energy or thermal conductivity was compared.", "properties": {"Young's modulus": {"bar": "missed, with an error in a change of 31%, against a bar of 22% and 143% for predicting no change", "least_change_taken_as_resolved": "37%"}, "dielectric constant κ": {"bar": "missed, with an error in a change of 23%, against a bar of 15% and 40% for predicting no change", "least_change_taken_as_resolved": "27%"}, "mean bond length": {"bar": "missed, with an error in a change of 2.7% among films, against a bar of 2% and 22% for predicting no change", "least_change_taken_as_resolved": "4%"}, "mean coordination number": {"bar": "missed, with an error in a change of 13% (15% among films), against a bar of 10% and 69% for predicting no change", "least_change_taken_as_resolved": "17%"}}, "failed": {"refractive index": "an error in a change of 76%, against a bar of 3.5% and 18% for predicting no change"}}, "atoms_in_the_cell": {"C": 84, "H": 54}, "density_g_per_cm3": 1.731, "youngs_modulus_gpa": 93.005, "mean_coordination": 3.214, "mean_bond_length_angstrom": 1.425, "formation_energy_ev_per_atom": 0.178, "pressure_gpa": 5.331, "bulk_modulus_gpa": 84.193, "shear_modulus_gpa": 35.339, "failures": [], "structure_from_the_learned_potential": {"cubic_cell_side_angstrom": 10.066, "positions_angstrom": {"C": [[1.094, 8.627, 0.508], [3.794, 5.278, 7.812], [4.678, 0.495, 1.726], [6.589, 5.692, 7.996], [2.759, 5.684, 8.698], [4.266, 3.358, 9.236], [5.695, 0.013, 2.688], [1.654, 5.504, 0.903], [1.36, 1.437, 9.308], [9.792, 4.846, 6.502], [5.227, 3.221, 3.354], [3.986, 5.739, 6.412], [6.085, 4.428, 8.003], [9.445, 3.5, 9.004], [6.484, 1.0, 7.477], [9.775, 9.754, 4.727], [9.659, 5.546, 5.299], [2.75, 3.164, 6.286], [7.134, 0.319, 5.177], [7.906, 9.001, 0.941], [4.877, 2.094, 9.062], [7.234, 7.883, 1.3], [4.882, 6.87, 3.894], [2.343, 8.951, 7.094], [6.023, 2.029, 8.267], [0.517, 7.516, 6.39], [0.021, 2.783, 5.326], [4.384, 7.048, 6.151], [0.45, 0.799, 1.531], [4.307, 0.357, 3.171], [6.214, 9.702, 7.74], [3.237, 3.765, 0.057], [9.978, 3.468, 6.538], [4.4, 2.687, 4.354], [8.759, 5.249, 2.996], [9.394, 3.373, 1.597], [4.034, 9.578, 0.816], [5.358, 7.617, 6.933], [9.24, 0.563, 3.796], [7.786, 0.603, 3.886], [0.496, 1.671, 0.317], [6.118, 5.278, 1.989], [6.362, 9.296, 5.369], [1.982, 6.861, 8.228], [0.835, 9.562, 1.593], [0.232, 2.94, 7.845], [7.181, 4.49, 1.217], [6.515, 9.106, 8.965], [7.638, 9.687, 9.742], [5.894, 8.895, 6.649], [8.106, 2.922, 8.65], [1.273, 8.728, 6.226], [2.224, 5.978, 2.226], [2.934, 2.984, 1.277], [9.768, 2.709, 2.828], [4.68, 4.309, 8.265], [2.589, 4.99, 9.911], [6.356, 7.216, 0.435], [8.836, 9.481, 8.762], [1.336, 2.149, 8.075], [0.76, 6.732, 7.551], [3.808, 3.497, 5.329], [2.466, 2.134, 7.123], [9.915, 6.922, 5.302], [9.943, 1.338, 2.757], [4.744, 5.408, 4.083], [5.888, 6.945, 8.081], [5.327, 4.59, 3.122], [7.289, 1.323, 6.26], [9.454, 4.773, 4.107], [9.714, 4.972, 8.91], [5.442, 6.12, 0.893], [9.762, 2.855, 0.326], [3.997, 7.614, 4.854], [8.51, 4.463, 1.888], [6.861, 3.24, 8.241], [0.993, 9.629, 5.189], [3.877, 1.301, 4.242], [10.031, 5.543, 7.728], [2.715, 8.031, 8.037], [9.771, 3.397, 4.109], [6.977, 0.706, 2.799], [4.126, 4.887, 5.273], [6.242, 7.743, 9.191]], "H": [[4.686, 7.164, 2.867], [5.837, 9.006, 2.655], [1.988, 3.25, 1.732], [7.254, 4.907, 0.211], [5.166, 5.495, 0.048], [9.036, 9.176, 5.27], [3.994, 0.788, 5.202], [0.802, 9.122, 2.584], [5.72, 2.543, 2.677], [1.228, 9.071, 9.602], [0.337, 1.761, 5.36], [9.871, 7.452, 4.363], [2.84, 6.868, 2.119], [6.658, 6.01, 2.57], [8.656, 9.389, 1.599], [7.659, 5.77, 8.156], [2.951, 7.395, 4.639], [1.399, 6.242, 2.891], [0.236, 7.949, 0.422], [9.783, 5.535, 9.819], [1.087, 6.315, 0.485], [4.358, 1.193, 9.336], [2.136, 0.697, 9.418], [6.876, 3.451, 1.045], [8.227, 1.858, 8.772], [3.715, 9.52, 3.255], [8.355, 1.414, 6.513], [8.614, 9.885, 7.78], [6.281, 8.606, 4.557], [3.211, 1.366, 7.252], [7.517, 0.694, 9.917], [2.973, 9.803, 6.926], [1.957, 8.007, 0.713], [2.92, 1.921, 1.094], [4.498, 6.574, 1.202], [9.022, 8.415, 8.651], [3.969, 8.602, 1.294], [3.022, 9.88, 0.593], [2.795, 1.437, 4.122], [8.24, 6.178, 3.156], [3.708, 3.159, 2.017], [7.034, 2.318, 5.875], [4.147, 8.683, 4.831], [4.59, 9.45, 9.961], [7.395, 1.136, 1.896], [5.932, 7.112, 4.082], [0.934, 4.73, 1.14], [3.629, 8.164, 8.593], [1.761, 0.249, 4.878], [9.728, 9.963, 9.122], [7.406, 7.533, 2.304], [2.096, 4.019, 6.397], [2.815, 5.219, 2.727], [4.892, 1.465, 1.311]]}}, "structure_relaxed_by_dft": {"cubic_cell_side_angstrom": 10.066, "positions_angstrom": {"C": [[1.131, 8.592, 0.593], [3.775, 5.283, 7.809], [4.66, 0.485, 1.66], [6.542, 5.727, 8.059], [2.749, 5.679, 8.7], [4.238, 3.329, 9.206], [5.67, 0.001, 2.629], [1.69, 5.5, 0.943], [1.337, 1.43, 9.298], [9.7, 4.87, 6.521], [5.209, 3.206, 3.321], [3.991, 5.754, 6.417], [6.05, 4.44, 7.984], [9.409, 3.503, 9.014], [6.559, 1.017, 7.47], [9.735, 9.801, 4.763], [9.602, 5.569, 5.311], [2.729, 3.185, 6.271], [7.08, 0.35, 5.155], [7.979, 8.986, 0.969], [4.87, 2.069, 9.03], [7.303, 7.868, 1.303], [4.953, 6.863, 3.911], [2.361, 8.952, 7.088], [6.021, 2.034, 8.232], [0.498, 7.536, 6.391], [10.046, 2.813, 5.34], [4.368, 7.054, 6.149], [0.425, 0.817, 1.543], [4.276, 0.356, 3.105], [6.293, 9.717, 7.756], [3.205, 3.73, 0.035], [9.93, 3.5, 6.549], [4.375, 2.681, 4.318], [8.762, 5.277, 2.98], [9.424, 3.399, 1.588], [4.027, 9.573, 0.735], [5.311, 7.671, 6.954], [9.208, 0.579, 3.817], [7.743, 0.597, 3.862], [0.5, 1.678, 0.324], [6.133, 5.27, 1.975], [6.224, 9.388, 5.369], [1.959, 6.85, 8.226], [0.793, 9.566, 1.633], [0.199, 2.949, 7.849], [7.187, 4.466, 1.215], [6.63, 9.13, 8.965], [7.772, 9.68, 9.747], [5.825, 8.954, 6.675], [8.07, 2.942, 8.674], [1.265, 8.751, 6.229], [2.28, 5.953, 2.268], [2.898, 2.948, 1.26], [9.764, 2.732, 2.839], [4.657, 4.295, 8.254], [2.588, 4.971, 9.925], [6.427, 7.208, 0.405], [8.958, 9.416, 8.773], [1.308, 2.162, 8.065], [0.742, 6.728, 7.561], [3.794, 3.507, 5.305], [2.436, 2.151, 7.104], [9.9, 6.949, 5.31], [9.915, 1.364, 2.765], [4.796, 5.394, 4.093], [5.889, 6.991, 8.084], [5.353, 4.579, 3.112], [7.371, 1.325, 6.249], [9.442, 4.804, 4.12], [9.707, 4.982, 8.943], [5.47, 6.125, 0.872], [9.76, 2.87, 0.333], [4.003, 7.587, 4.821], [8.53, 4.499, 1.873], [6.827, 3.263, 8.235], [0.963, 9.687, 5.243], [3.821, 1.305, 4.172], [9.987, 5.562, 7.75], [2.711, 8.03, 8.028], [9.731, 3.422, 4.125], [6.961, 0.697, 2.755], [4.131, 4.884, 5.249], [6.313, 7.774, 9.186]], "H": [[4.8, 7.148, 2.874], [5.815, 8.994, 2.604], [1.926, 3.195, 1.676], [7.229, 4.819, 0.186], [5.164, 5.493, 0.042], [8.998, 9.21, 5.306], [3.896, 0.769, 5.127], [0.68, 9.126, 2.621], [5.649, 2.525, 2.61], [1.317, 8.996, 9.677], [0.338, 1.804, 5.381], [9.902, 7.464, 4.356], [2.93, 6.824, 2.17], [6.672, 6.005, 2.553], [8.694, 9.39, 1.659], [7.579, 5.79, 8.399], [2.972, 7.316, 4.574], [1.459, 6.24, 2.933], [0.281, 7.901, 0.506], [9.831, 5.524, 9.863], [1.126, 6.32, 0.532], [4.346, 1.163, 9.293], [2.089, 0.657, 9.362], [6.901, 3.408, 1.127], [8.185, 1.873, 8.792], [3.681, 9.517, 3.203], [8.457, 1.311, 6.456], [8.737, 9.825, 7.789], [6.068, 8.721, 4.55], [3.16, 1.356, 7.215], [7.686, 0.691, 9.926], [3.004, 9.8, 6.914], [1.992, 7.996, 0.877], [2.928, 1.881, 1.096], [4.545, 6.616, 1.187], [9.094, 8.338, 8.664], [3.952, 8.597, 1.223], [3.02, 9.881, 0.484], [2.744, 1.463, 4.003], [8.195, 6.179, 3.151], [3.631, 3.179, 2.028], [7.178, 2.349, 5.902], [4.089, 8.664, 4.786], [4.602, 9.434, 9.889], [7.386, 1.131, 1.852], [6.001, 7.101, 4.15], [0.962, 4.736, 1.192], [3.61, 8.158, 8.613], [1.711, 0.36, 4.989], [9.872, 9.87, 9.121], [7.436, 7.519, 2.317], [2.066, 4.04, 6.358], [2.841, 5.165, 2.766], [4.881, 1.461, 1.254]]}}, "run_times": ["melt and quenches on learned NEPs in LAMMPS, and an anneal on PET-MAD-S 1.6, 6 runs (138 to 139 atoms): 8,367 to 8,531 s each on 4 vCPUs (AMD EPYC).", "r²SCAN+rVV10 relaxation in VASP, 6 runs (138 to 139 atoms): 575 to 871 s each on 16 vCPUs (AMD EPYC).", "r²SCAN response to a field in VASP, with no result, 3 runs: 86 to 1,855 s each on 16 vCPUs (AMD EPYC, Intel Xeon).", "r²SCAN+rVV10 elastic constants in VASP, 6 runs (138 to 139 atoms): 653 to 1,190 s each on 16 vCPUs (AMD EPYC, Intel Xeon).", "HSE06 levels in VASP, 4 runs (138 to 139 atoms): 73 to 513 s each on 16 vCPUs (AMD EPYC).", "r²SCAN optical spectrum in VASP, 4 runs (138 to 139 atoms): 439 to 583 s each on 16 vCPUs (AMD EPYC).", "r²SCAN response to a field in VASP (138 atoms): 3,620 s on 16 vCPUs (AMD EPYC).", "r²SCAN+rVV10 force constants in VASP (138 atoms): 971 s on 16 vCPUs (AMD EPYC)."]}